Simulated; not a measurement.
{"formula": "Na3BaSr2As2P", "space_group": "Amm2", "property": "electric field gradients and quadrupole couplings", "method": {"name": "r²SCAN+rVV10", "program": "dft", "known_error": "In our tests on 74 crystals, 83 quadrupole couplings of various elements lay typically 10% from the measured ones, and within 25% four times in five, though small ones can be far off."}, "notes": ["The gradients are for atoms at rest. Vzz is the tensor's principal value of largest size. A coupling is the size of eQVzz/h, for the isotope's tabulated quadrupole moment Q (Stone, IAEA, INDC(NDS)-0833, 2021). A site's number counts its element's sites in the structure's order.", "The remaining notes are on the crystal's structure and ground state.", "The gap in r²SCAN+rVV10 is typically 20 to 30% too narrow, by our tests."], "caution": "Some of these results are doubtful; see the notes after them.", "structure": {"cell": {"a": 4.604, "b": 13.689, "c": 7.775}, "sites": [["Na", "2a", 0, 0, 0], ["Na", "4d", 0, 0.1199, 0.3557], ["Ba", "2b", 0.5, 0, 0.6521], ["Sr", "4e", 0.5, 0.2046, 0.0351], ["As", "4d", 0, 0.1716, 0.7412], ["P", "2b", 0.5, 0, 0.2296]], "relaxed_in": "r²SCAN+rVV10", "starting_structure": "a calculated one from the Open Quantum Materials Database"}, "values": {"sites": {"Na1": {"Vzz_1e21_V_per_m2": 0.42, "asymmetry": 0.13, "isotope": "23Na", "quadrupole_coupling_size_MHz": 1.05, "highest_NQR_line_MHz": 0.526}, "Na2": {"Vzz_1e21_V_per_m2": -0.64, "asymmetry": 0.47, "isotope": "23Na", "quadrupole_coupling_size_MHz": 1.6, "highest_NQR_line_MHz": 0.828}, "Ba": {"Vzz_1e21_V_per_m2": 10.5, "asymmetry": 0.19, "isotope": "137Ba", "quadrupole_coupling_size_MHz": 59.9, "highest_NQR_line_MHz": 30.1}, "Sr": {"Vzz_1e21_V_per_m2": 5.23, "asymmetry": 0.02, "isotope": "87Sr", "quadrupole_coupling_size_MHz": 38.6, "highest_NQR_line_MHz": 6.43}, "As": {"Vzz_1e21_V_per_m2": 2.38, "asymmetry": 0.93, "Vzz_axis": "at 81° to its shortest bond (to Na)", "isotope": "75As", "quadrupole_coupling_size_MHz": 17.9, "highest_NQR_line_MHz": 10.2}, "P": {"Vzz_1e21_V_per_m2": -1.12, "asymmetry": 0.38}}}, "ground_state": {"method": "r²SCAN+rVV10", "program": "dft", "energy_above_hull_meV_per_atom": 7, "magnetic_order": "none"}, "notes_on_the_results": {"notes": ["By Löwdin's projections, As's p orbital along the axis of Vzz holds 1.42 electrons, and the two across it 1.41 each on average. These counts move charge from anions to cations, so they compare only between sites with like neighbours, and to about 0.03 electron. In our tests an imbalance of under 0.2 electron followed the gradient poorly.", "Where the asymmetry is near 1, Vzz's sign and axis say little."]}, "run_times": {"this_property": ["r²SCAN+rVV10 single point with electric field gradients (9 atoms, 150 k-points): 32 s on 4 vCPUs (Intel Xeon).", "r²SCAN+rVV10 single point (9 atoms, 150 k-points): 61 s on 4 vCPUs (Intel Xeon).", "Together these used 6.2 vCPU-minutes."]}}